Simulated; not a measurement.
{"formula": "Sc3Mn2RhGe3", "space_group": "Amm2", "property": "orbital make-up of the electronic states", "method": {"name": "r²SCAN, with Löwdin's projections of the states", "program": "our DFT code", "known_error": "In our tests on 61 crystals, our DFT code and VASP agreed within 0.05 eV on a centre and 1 point on a share nine times in ten, but another choice of orbitals often changes a share by 10 to 60% of itself, and typically moves a centre by 0.1 eV, or by 0.3 for an early metal's d and 0.7 for a metal's p."}, "notes": ["Our DFT code projects the states on free atoms' orbitals, made orthogonal by Löwdin's method, and our own script averages over energy, so counts and shares are approximate.", "A shell's centre is the mean energy of the middle 80% of its filled states, over all its element's atoms, and its marks are the means around their 10% and 90% points. Its count includes its share of the bonds, so a formally empty shell has one too.", "Energies are from the Fermi level, and states are counted down to −12 eV, or −17 for Sc 3d, Ge 4s and Ge 4p. A shell may have gaps between its marks, so its centre is a mean and needn't be a level. Weight in a distant band can pull a mark far out, and the centre too.", "Densities of states are of both spins, and are converged to about 5%, except beside narrow peaks and in dips. Those at the Fermi level are averaged over about 0.1 eV, so beside a steep edge they take in its tail.", "The rest of the states lies in shells that aren't named, such as most elements' outer s, or in no orbital, as between the atoms. Most metals' empty p shells aren't projected on, so their neighbours' counts and shares take in part of that weight.", "The d shell of Sc is wide enough to take in part of the neighbours' states, so its weight in the filled states and at the Fermi level can be too high.", "The remaining notes are on the crystal's structure and ground state.", "r²SCAN can give a metal moments that are too large, or that the real one lacks, and can choose the wrong order."], "caution": "The crystal's structure or ground state is in some doubt; see the notes after the results.", "structure": {"cell": {"a": 4.009, "b": 11.615, "c": 6.6}, "sites": [["Sc", "2a", 0, 0, 0], ["Sc", "4d", 0, 0.207, 0.3466], ["Mn", "4e", 0.5, 0.1186, 0.6743], ["Rh", "2b", 0.5, 0, 0.313], ["Ge", "2a", 0, 0, 0.5582], ["Ge", "4e", 0.5, 0.1672, 0.0572]], "relaxed_in": "r²SCAN", "starting_structure": "a calculated one from the Open Quantum Materials Database"}, "values": {"filled_shells": {"Sc 3d": {"electrons_per_atom": 1.9, "centre_eV": -2.17, "lower_mark_eV": -6.2, "upper_mark_eV": -0.5}, "Mn 3d": {"electrons_per_atom": 5.6, "centre_eV": -3.26, "lower_mark_eV": -4.6, "upper_mark_eV": -1.3}, "Rh 4d": {"electrons_per_atom": 8.4, "centre_eV": -2.73, "lower_mark_eV": -4.6, "upper_mark_eV": -1.1}, "Ge 4s": {"electrons_per_atom": 1.4, "centre_eV": -9.3, "lower_mark_eV": -10.2, "upper_mark_eV": -6.0}, "Ge 4p": {"electrons_per_atom": 3.4, "centre_eV": -3.09, "lower_mark_eV": -5.1, "upper_mark_eV": -1.1}}, "states_at_the_fermi_level_per_eV_per_atom": 0.4, "mean_states_per_eV_per_atom_in_ranges_from_the_fermi_level": {"−1.5 to 0 eV": 0.57, "−0.3 to 0 eV": 0.44, "0 to 0.3 eV": 0.48, "0 to 1.5 eV": 0.73}, "shares_at_the_fermi_level_percent": {"Sc 3d": 39, "Mn 3d": 28, "Ge 4p": 12, "Rh 4d": 11, "Ge 4s": 1, "the rest": 8}, "states_at_the_fermi_level_per_eV_per_atom_of_its_element": {"Sc 3d": 0.47, "Mn 3d": 0.5, "Rh 4d": 0.4, "Ge 4s": 0.011, "Ge 4p": 0.15}}, "ground_state": {"method": "r²SCAN", "program": "our DFT code", "energy_above_hull_meV_per_atom": 0, "magnetic_order": "antiferromagnetic"}, "notes_on_the_results": {"notes": ["Within 1.5 eV of the Fermi level the density of states, per eV and atom and averaged over about 0.1 eV, is highest (0.99) at +0.60 eV. Within 1.5 eV of the Fermi level it is lowest (0.26) at −0.55 eV.", "The remaining notes are on the crystal's structure and ground state.", "In its magnetic order, a distortion shifts atoms by up to 0.03 Å, which is averaged out in the structure that is given."]}, "run_times": {"this_property": ["Our DFT code, r²SCAN single point with density of states (36 atoms, 81 k-points, 480-point k-mesh for the density of states, spin-polarised): 8.6 min on 16 vCPUs (AMD EPYC)."]}}